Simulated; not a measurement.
{"formula": "CaPt4Si2", "space_group": "P4_2/mnm", "property": "electric field gradients and quadrupole couplings", "method": {"name": "r²SCAN", "program": "dft", "known_error": "These runs use's own PAW data, which differ from the ground state's."}, "notes": ["The gradients are for atoms at rest. Vzz is the tensor's principal value of largest size. A coupling is the size of eQVzz/h, for the isotope's tabulated quadrupole moment Q (Stone, IAEA, INDC(NDS)-0833, 2021).", "Spin–orbit coupling is left out, which can move the gradients at and beside Pt. In our tests it moved some heavy elements' by next to nothing, and Bi's in Bi₂Se₃ by over half.", "We haven't compared a gradient at Pt with measurement, so the known error doesn't cover it."], "caution": "Some of these results are doubtful; see the notes after them.", "values": {"sites": {"Ca": {"Vzz_1e21_V_per_m2": 2.2, "asymmetry": 0.43, "isotope": "43Ca", "quadrupole_coupling_size_MHz": 2.17, "highest_NQR_line_MHz": 0.456}, "Pt": {"Vzz_1e21_V_per_m2": -8.99, "asymmetry": 0.34, "Vzz_axis": "at right angles to c (towards a neighbouring Pt)"}, "Si": {"Vzz_1e21_V_per_m2": 2.29, "asymmetry": 0.43}}}, "structure": {"cell": {"a": 7.788, "c": 3.782}, "sites": [["Ca", "2a", 0, 0, 0], ["Pt", "8i", 0.18, 0.572, 0], ["Si", "4f", 0.2696, 0.2696, 0]], "relaxed_in": "r²SCAN", "starting_structure": "a calculated one from the Open Quantum Materials Database"}, "ground_state": {"method": "r²SCAN", "program": "dft", "energy_above_hull_meV_per_atom": 50, "magnetic_order": "none"}, "notes_on_the_results": {"notes": ["By Löwdin's projections in the DFT code, Pt's d orbitals hold 9.01 electrons, and dxy + dx²−y² − (dxz + dyz)/2 − dz² is +0.02, with z along the axis of Vzz. These counts move charge from anions to cations, so they compare only between sites with like neighbours, and to about 0.03 electron. A positive imbalance makes Vzz more positive, but uneven p orbitals, which aren't counted, often outweigh it.", "The gradient at Pt is what is left of large parts that cancel.", "At Ca and Si, a coarser mesh of k-points may change the gradient by up to a quarter, or by 0.04 × 10²¹ V/m² where it is small."]}, "run_times": {"this_property": ["r²SCAN single point with electric field gradients (14 atoms, 792 k-points): 60 s on 4 vCPUs (Intel Xeon).", "r²SCAN single point with electric field gradients on a coarser k-mesh as a check (14 atoms, 400 k-points): 19 s on 4 vCPUs (Intel Xeon).", "r²SCAN single point (14 atoms, 400 k-points): 31 s on 4 vCPUs (AMD EPYC).", "Together these used 7.3 vCPU-minutes."]}}